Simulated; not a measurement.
{"formula": "In2TiO5", "space_group": "Pnma", "property": "effective masses", "method": {"name": "r²SCAN without spin–orbit coupling or phonons, as the bare bands' conductivity masses, averaged over each edge's carriers at 300 K", "program": "The DFT code and BoltzTraP2 26.3.1"}, "notes": ["A carrier's mass is the harmonic mean over directions.", "The distance to the next band is the least at one k-point, among the states within 0.1 eV of the edge.", "Coordinates of k are in the reciprocal axes of the conventional cell.", "The remaining notes are on the crystal's structure and ground state.", "The gap in r²SCAN is typically 20 to 30% too narrow, by our tests."], "caution": "Some of these results are doubtful; see the notes after them.", "values": {"electron_mass_mₑ": 0.32, "electron_masses_by_direction_mₑ": {"along a": 0.3, "along b": 0.32, "along c": 0.36}, "electron_density_of_states_mass_mₑ": 0.32, "effective_density_of_conduction_states_at_300_K_per_cm3": 4.5e+18, "conduction_bottom_at": "Γ", "distance_to_the_next_conduction_band_eV": 0.73, "hole_mass_mₑ": 5.3, "hole_masses_by_direction_mₑ": {"along a": 3.4, "along b": 4.5, "along c": 18}, "hole_density_of_states_mass_mₑ": 16, "effective_density_of_valence_states_at_300_K_per_cm3": 1.6e+21, "valence_top_at": "near k = (0.5, 0.29, 0.5)", "distance_to_the_next_valence_band_eV": 0.0}, "structure": {"cell": {"a": 7.278, "b": 3.5, "c": 14.955}, "sites": [["In", "4c", 0.1, 0.25, 0.0835], ["In", "4c", 0.1725, 0.25, 0.7395], ["Ti", "4c", 0.1088, 0.25, 0.4221], ["O", "4c", 0.241, 0.25, 0.3195], ["O", "4c", 0.3464, 0.25, 0.4957], ["O", "4c", 0.3714, 0.25, 0.1487], ["O", "4c", 0.4265, 0.25, 0.9545], ["O", "4c", 0.4391, 0.25, 0.6756]], "relaxed_in": "r²SCAN", "starting_structure": "a calculated one from the Materials Project"}, "ground_state": {"method": "r²SCAN", "program": "dft", "energy_above_hull_meV_per_atom": 0, "magnetic_order": "none"}, "notes_on_the_results": {"notes": ["Two bands meet at the valence top.", "HSE06 puts the valence top near k = (0.5, 0.33, 0), so the holes' masses may differ from these."], "on_the_method": {"known_error": "We have no test on bands as narrow as its holes', whose masses depend strongly on the functional, and whose real carriers often hop as small polarons, while in our tests the electrons' masses of 12 semiconductors were 8% off HSE06's."}}, "run_times": {"this_property": ["r²SCAN single point with band energies, 2 runs (32 atoms, 30 k-points): 18 s (bands at 1 k-point) and 54 s (bands at 38 k-points) on 4 vCPUs.", "r²SCAN single point with band energies (32 atoms, 30 k-points, bands at 189 k-points): 59 s on 16 vCPUs (Intel Xeon).", "r²SCAN single point with band energies, 4 runs (32 atoms, 30 k-points): from 5 s (bands at 118 k-points) to 9 s (bands at 320 k-points) on one H100 GPU, summing to 30 s.", "BoltzTraP2, band interpolation and Boltzmann transport (32 atoms, 14 bands, 573 irreducible k-points): 12 s on 4 vCPUs (AMD EPYC).", "Together these used 21 vCPU-minutes and 30 s of an H100."]}}